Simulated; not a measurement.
{"formula": "Cs2AgBiBr6", "space_group": "Fm-3m", "property": "the elastic constants, and the bulk, shear and Young's moduli", "method": {"name": "small strains, starting from the crystal as relaxed in vdW-DF-cx", "program": "VASP 6.6.1", "run_in": "vdW-DF-cx", "as_run": ["VASP strained the relaxed crystal, in vdW-DF-cx."], "in_general": "The cell is strained slightly along each independent direction, its atoms are relaxed, and the elastic constants are read from the stresses, in the ground state's own method and magnetic order. The moduli are Hill's means for a dense polycrystal at 0 K. They say how a perfect crystal gives at first, and nothing of when it yields or breaks. Our DFT code, VASP or ABINIT gives the forces and stresses, and our own scripts fit the constants to them. Outside our DFT code they also relax the atoms, and they correct VASP's stress for its cutoff."}, "notes": ["VASP strained the relaxed crystal, in vdW-DF-cx."], "structure": {"cell": {"a": 11.234}, "sites": [["Cs", "8c", 0.25, 0.25, 0.25], ["Ag", "4a", 0, 0, 0], ["Bi", "4b", 0.5, 0.5, 0.5], ["Br", "24e", 0.2465, 0, 0]], "relaxed_in": "vdW-DF-cx", "starting_structure": "a calculated one from the Materials Project"}, "values": {"bulk_modulus_in_GPa": 26, "shear_modulus_in_GPa": 10, "Young's_modulus_in_GPa": 27}, "notes_on_the_results": {"notes": ["Elastic constants in GPa (atoms relaxed under strains of about 1%): C₁₁ = 45.4, C₁₂ = 15.7, C₄₄ = 7.7.", "A polycrystal, by Hill's mean: bulk modulus 25.6 GPa, shear modulus 10.1 GPa, Young's modulus 26.7 GPa, Poisson's ratio 0.33."]}, "run_times": {"this_calculation": ["The learned potential PET-OMat, finite-difference Hessian to precondition DFT's relaxation, 3 runs (10 atoms): 6 to 9 s each on 4 vCPUs (AMD EPYC), summing to 24 s.", "VASP, vdW-DF-cx relaxation in a fixed cell for the elastic constants, 3 runs (10 atoms, 4×4×4 k-mesh): from 73 s (1 step) to 3.6 min (2 steps) on 16 vCPUs, summing to 7.8 min.", "Together these used 2.1 vCPU-hours."]}}